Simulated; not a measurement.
{"formula": "C12H15NO8S", "space_group": "P2_1", "property": "relaxed structure and formation energy", "method": {"name": "r²SCAN+rVV10", "program": "dft", "known_error": "On molecular and organic crystals with hydrogen in our tests, none with a Hubbard U, it put 14 formation energies 0.1 eV per atom below their measured enthalpies, and made volumes 5% too small, on average. Its competing phases and elements may have used any of our builds. Put on one zero, their energies agreed within 0.13 meV per atom in nine of ten, but about one magnetic run in fifty ended in another state."}, "notes": ["The hull is built from a list of measured and predicted phases of these elements, in the same method. Most of those were relaxed by a learned potential and then loosely by DFT, which in a few left the potential's cell as it was.", "The formation energy leaves out zero-point energy, which matters with so much hydrogen.", "The cohesive energy is relative to free atoms, and not to free molecules.", "An organic compound can lie far above the hull and still keep, since its bonds change only over high barriers.", "The groups are judged by their atoms' distances, and leave out bonds to metals.", "A label such as C1 counts that element's sites, in the structure's order.", "The formation energy is relative to graphite, H₂ molecules, O₂ molecules, N₂ molecules and orthorhombic S₈.", "Our list of phases has no other structure of this formula, so none was compared.", "In a crystal of molecules, the gap in r²SCAN+rVV10 was typically 35 to 45% narrower than by G₀W₀ in our tests."], "values": {"formation_energy_eV_per_atom": -0.424, "energy_above_hull_meV_per_atom": 269, "cohesive_energy_eV_per_atom": 4.7, "band_gap_eV": 5.23, "gap_is_direct": false, "least_direct_gap_eV": 5.27, "density_g_per_cm3": 1.62, "volume_Å3_per_atom": 9.25, "magnetic_order": "none", "covalent_groups_of_non_metals_per_formula_unit": {"C12H15NO8S": 1}, "dimensions_of_bonding": 0, "is_polar": true, "nearest_neighbours_Å": {"C–H": 1.08, "C–O": 1.22, "C–N": 1.37, "O–S": 1.43}, "neighbours": {"C1": "1 O at 1.22 Å, 1 N at 1.37 Å and 1 C at 1.51 Å", "C2": "2 H at 1.09 Å (110° apart), 1 O at 1.43 Å and 1 C at 1.51 Å (O–C–C 106°)", "C3": "1 H at 1.09 Å, 2 O at 1.40 and 1.42 Å and 1 C at 1.54 Å", "C4": "2 H at 1.08 and 1.09 Å (110° apart), 1 N at 1.46 Å and 1 C at 1.52 Å (N–C–C 102°)", "C5": "1 O at 1.41 Å, 1 N at 1.45 Å and 2 C at 1.54 and 1.58 Å", "C6 and C7": "1 H at 1.09 Å, 1 O at 1.41 to 1.43 Å and 2 C at 1.52 to 1.54 Å", "C8": "1 O at 1.43 Å and 3 C (1 at 1.53, 1 at 1.54 and 1 at 1.58 Å)", "C9 and C12": "3 H at 1.09 Å and 1 C at 1.51 to 1.52 Å", "C10": "2 O at 1.42 and 1.44 Å and 2 C at 1.51 and 1.52 Å", "C11": "2 H at 1.09 Å (111° apart), 1 C at 1.54 Å and 1 S at 1.77 Å (C–C–S 103°)", "H1, H2, H3, H4, H5, H6, H7, H8, H9, H10, H11, H12, H13, H14 and H15": "1 C at 1.08 to 1.09 Å", "O1, O3, O4 and O5": "2 C at 1.40 to 1.44 Å (109 to 111° apart)", "O2": "1 C at 1.22 Å", "O6": "1 C at 1.43 Å and 1 S at 1.61 Å (C–O–S 109°)", "O7 and O8": "1 S at 1.43 Å", "N": "3 C (1 at 1.37, 1 at 1.45 and 1 at 1.46 Å)", "S": "3 O (2 at 1.43 and 1 at 1.61 Å, the nearest two 119° apart) and 1 C at 1.77 Å"}, "lowest_mixture_of_other_formulas": [{"formula": "H2O", "space_group": "R-3", "share_of_atoms": 0.405, "formation_energy_eV_per_atom": -1.067, "structure_is_from": "the Materials Project"}, {"formula": "C", "share_of_atoms": 0.297}, {"formula": "NH4HCO3", "space_group": "Pccn", "share_of_atoms": 0.27, "formation_energy_eV_per_atom": -0.965, "structure_is_from": "the Materials Project"}, {"formula": "S", "share_of_atoms": 0.027}], "energy_above_that_mixture_meV_per_atom": 269}, "structure": {"cell": {"a": 10.225, "b": 6.283, "c": 10.751, "beta": 97.76}, "sites": [["C", "2a", 0.0162, 0.0146, 0.1233], ["C", "2a", 0.0188, 0.2381, 0.1738], ["C", "2a", 0.1155, 0.4661, 0.5612], ["C", "2a", 0.1559, 0.2425, 0.8681], ["C", "2a", 0.1973, 0.6165, 0.854], ["C", "2a", 0.2038, 0.2784, 0.7419], ["C", "2a", 0.2398, 0.5881, 0.6175], ["C", "2a", 0.2679, 0.5, 0.7508], ["C", "2a", 0.2755, 0.6042, 0.3347], ["C", "2a", 0.2819, 0.4305, 0.4334], ["C", "2a", 0.3071, 0.6926, 0.9567], ["C", "2a", 0.3573, 0.235, 0.4037], ["H", "2a", 0.0255, 0.5593, 0.538], ["H", "2a", 0.0516, 0.3519, 0.1075], ["H", "2a", 0.0833, 0.2461, 0.2631], ["H", "2a", 0.0717, 0.1362, 0.8621], ["H", "2a", 0.2297, 0.7611, 0.6128], ["H", "2a", 0.2177, 0.739, 0.361], ["H", "2a", 0.2349, 0.1846, 0.9379], ["H", "2a", 0.2288, 0.5463, 0.2439], ["H", "2a", 0.2682, 0.1532, 0.7144], ["H", "2a", 0.2859, 0.8446, 0.9976], ["H", "2a", 0.3295, 0.572, 0.0295], ["H", "2a", 0.3152, 0.1671, 0.3136], ["H", "2a", 0.3541, 0.1162, 0.4773], ["H", "2a", 0.3752, 0.658, 0.3249], ["H", "2a", 0.4598, 0.2758, 0.3984], ["O", "2a", 0.0893, 0.3126, 0.6518], ["O", "2a", 0.1098, 0.904, 0.1063], ["O", "2a", 0.1136, 0.7829, 0.8051], ["O", "2a", 0.15, 0.369, 0.4527], ["O", "2a", 0.3405, 0.511, 0.5518], ["O", "2a", 0.4063, 0.493, 0.7959], ["O", "2a", 0.4335, 0.8876, 0.793], ["O", "2a", 0.4301, 0.1634, 0.0507], ["N", "2a", 0.1138, 0.4558, 0.8993], ["S", "2a", 0.4458, 0.7068, 0.8752]], "relaxed_in": "r²SCAN+rVV10", "before_relaxation": {"source": "a measured one from the Crystallography Open Database", "space_group": "P2_1", "cell": {"a": 10.297, "b": 6.412, "c": 10.771, "beta": 98.09}, "sites": [["C", "2a", 0.0118, 0, 0.124], ["C", "2a", 0.0223, 0.2208, 0.1721], ["C", "2a", 0.1129, 0.4678, 0.5549], ["C", "2a", 0.1644, 0.2431, 0.8595], ["C", "2a", 0.1965, 0.6143, 0.8518], ["C", "2a", 0.2075, 0.2892, 0.7337], ["C", "2a", 0.2276, 0.6061, 0.6133], ["C", "2a", 0.2631, 0.5111, 0.743], ["C", "2a", 0.2832, 0.5837, 0.3224], ["C", "2a", 0.285, 0.4492, 0.4345], ["C", "2a", 0.3068, 0.6877, 0.952], ["C", "2a", 0.3695, 0.2612, 0.4293], ["H", "2a", 0.0336, 0.5517, 0.5317], ["H", "2a", 0.0538, 0.3129, 0.1114], ["H", "2a", 0.0818, 0.2288, 0.2502], ["H", "2a", 0.0946, 0.1404, 0.8518], ["H", "2a", 0.205, 0.7544, 0.6151], ["H", "2a", 0.229, 0.7034, 0.3303], ["H", "2a", 0.2371, 0.1939, 0.9195], ["H", "2a", 0.2487, 0.5064, 0.2487], ["H", "2a", 0.2687, 0.1857, 0.7083], ["H", "2a", 0.2852, 0.82, 0.9877], ["H", "2a", 0.3248, 0.5856, 0.0187], ["H", "2a", 0.337, 0.1793, 0.357], ["H", "2a", 0.3681, 0.1793, 0.5037], ["H", "2a", 0.3709, 0.6285, 0.3154], ["H", "2a", 0.4579, 0.3042, 0.4239], ["O", "2a", 0.0918, 0.3151, 0.6442], ["O", "2a", 0.102, 0.8861, 0.1062], ["O", "2a", 0.1089, 0.7763, 0.8089], ["O", "2a", 0.155, 0.3819, 0.4486], ["O", "2a", 0.3281, 0.5635, 0.542], ["O", "2a", 0.4033, 0.5107, 0.7851], ["O", "2a", 0.4245, 0.8952, 0.7908], ["O", "2a", 0.4346, 0.1714, 0.0613], ["N", "2a", 0.1178, 0.4483, 0.8958], ["S", "2a", 0.4411, 0.7135, 0.868]]}}, "measured": ["Measured at 100 K: a = 10.297 Å, b = 6.412 Å, c = 10.771 Å and β = 98.09° (Journal of Organic Chemistry, 2007; COD 4023099). The relaxed volume is 2.8% smaller. In the measured cell, the relaxed fractional coordinates put the farthest atom 0.49 Å from its measured place."], "notes_on_the_results": {"notes": ["DFT reaches this structure both by itself and after a learned potential has taken the relaxation's first steps. No distortion of lower symmetry was looked for, except any that an order of spins or orbitals brings, so the crystal may be unstable against one.", "The strongest bonds, judged by their lengths, form separate C₁₂H₁₅O₈NS groups, and the shortest contact between those is H–O at 2.20 Å. Between atoms other than H it is C–O at 2.98 Å.", "No moments survive from a start with parallel spins.", "The band gap is indirect, from Γ to the zone-boundary point k = (0, 0.5, 0.5). The least direct gap lies at a point near k = (0, 0.34, 0). Here k is in the reciprocal axes of the conventional cell."]}, "run_times": {"relaxation_and_ground_state": ["The learned potential PET-MAD, first guess at the structure, which DFT may not use (74 atoms): 1.8 min on 4 vCPUs (AMD EPYC).", "r²SCAN+rVV10 single point, 2 runs (74 atoms, spin-polarised): 29 s (12 k-points) and 40 s (18 k-points) on 16 vCPUs (Intel Xeon).", "r²SCAN+rVV10 relaxation, 3 runs (74 atoms): from 40 s (54 k-points, 2 steps) to 63 s (12 k-points, 15 steps) on 16 vCPUs (Intel Xeon), summing to 2.4 min.", "r²SCAN+rVV10 single point with band energies, 2 runs (74 atoms, 18 k-points): 39 s (bands at 47 k-points) and 40 s (bands at 29 k-points) on 16 vCPUs.", "Together these used 85 vCPU-minutes."]}}